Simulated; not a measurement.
{"formula": "Rh3PbH", "space_group": "Pm-3m", "property": "band gap", "method": {"name": "HSE06, without phonons or spin–orbit coupling", "program": "dft", "known_error": "In our tests HSE06 closed several narrow gaps, of up to 0.3 eV, and an optical one of 0.75 eV. A zero can also be false where the real crystal has a lower symmetry."}, "values": {"band_gap_eV": 0.0, "band_gap_with_spin_orbit_eV": null}, "structure": {"cell": {"a": 4.028}, "sites": [["Rh", "3c", 0, 0.5, 0.5], ["Pb", "1a", 0, 0, 0], ["H", "1b", 0.5, 0.5, 0.5]], "relaxed_in": "r²SCAN", "starting_structure": "a calculated one from the Open Quantum Materials Database"}, "ground_state": {"method": "r²SCAN", "program": "dft", "energy_above_hull_meV_per_atom": 0, "band_gap_eV": 0.0, "band_gap_with_spin_orbit_eV": 0.0, "magnetic_order": "none"}, "notes_on_the_results": {"notes": ["HSE06 with spin–orbit coupling wasn't run, since so plain a metal would have no gap with it either."]}, "run_times": {"this_property": ["HSE06 single point with band energies (5 atoms, 256 k-points, bands at 2 k-points): 20 s on 16 vCPUs (Intel Xeon).", "HSE06 single point (5 atoms, 256 k-points): 14 s on 16 vCPUs (Intel Xeon).", "Together these used 9.1 vCPU-minutes."]}}